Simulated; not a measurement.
{"formula": "ZrRhPtAu", "space_group": "Pmmm", "property": "electric field gradients and quadrupole couplings", "method": {"name": "r²SCAN", "program": "dft", "known_error": "These runs use's own PAW data, which differ from the ground state's."}, "notes": ["The gradients are for atoms at rest. Vzz is the tensor's principal value of largest size. A coupling is the size of eQVzz/h, for the isotope's tabulated quadrupole moment Q (Stone, IAEA, INDC(NDS)-0833, 2021).", "Spin–orbit coupling is left out, which can move the gradients at and beside Pt and Au. In our tests it moved some heavy elements' by next to nothing, and Bi's in Bi₂Se₃ by over half.", "We haven't compared a gradient at Pt with measurement, so the known error doesn't cover it."], "caution": "Some of these results are doubtful; see the notes after them.", "values": {"sites": {"Zr": {"Vzz_1e21_V_per_m2": 1.26, "asymmetry": 0.69, "isotope": "91Zr", "quadrupole_coupling_size_MHz": 5.38, "highest_NQR_line_MHz": 1.5}, "Rh": {"Vzz_1e21_V_per_m2": -6.71, "asymmetry": 0.31}, "Pt": {"Vzz_1e21_V_per_m2": 11.7, "asymmetry": 0.86}, "Au": {"Vzz_1e21_V_per_m2": -7.84, "asymmetry": 0.34, "Vzz_axis": "along a", "isotope": "197Au", "quadrupole_coupling_size_MHz": 104, "highest_NQR_line_MHz": 52.8}}}, "structure": {"cell": {"a": 3.84, "b": 4.057, "c": 4.205}, "sites": [["Zr", "1a", 0, 0, 0], ["Rh", "1f", 0.5, 0.5, 0], ["Pt", "1d", 0.5, 0, 0.5], ["Au", "1g", 0, 0.5, 0.5]], "relaxed_in": "r²SCAN", "starting_structure": "a calculated one from the Alexandria database"}, "ground_state": {"method": "r²SCAN", "program": "dft", "energy_above_hull_meV_per_atom": 1, "magnetic_order": "none"}, "notes_on_the_results": {"notes": ["By Löwdin's projections in the DFT code, Au's d orbitals hold 9.55 electrons, and dxy + dx²−y² − (dxz + dyz)/2 − dz² is −0.04, with z along the axis of Vzz. These counts move charge from anions to cations, so they compare only between sites with like neighbours, and to about 0.03 electron. A positive imbalance makes Vzz more positive, but uneven p orbitals, which aren't counted, often outweigh it.", "The gradient at Pt is what is left of large parts that cancel.", "The gradient at Au is less sure than the known error says. Those of linear gold(I) were 11 to 38% too small, and those of square-planar gold(III) up to 1.9 mm/s off, most of all where the measured one is near zero.", "At Zr, Rh and Pt, a coarser mesh of k-points may change the gradient by up to a quarter, or by 0.04 × 10²¹ V/m² where it is small.", "Where the asymmetry is near 1, Vzz's sign and axis say little."]}, "run_times": {"this_property": ["r²SCAN single point with electric field gradients (4 atoms, 15,120 k-points): 2.0 min on 4 vCPUs (Intel Xeon).", "r²SCAN single point with electric field gradients on a coarser k-mesh as a check (4 atoms, 5,880 k-points): 68 s on 4 vCPUs (Intel Xeon).", "r²SCAN single point (4 atoms, 3,168 k-points): 41 s on 4 vCPUs (AMD EPYC).", "Together these used 15 vCPU-minutes."]}}